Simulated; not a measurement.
{"formula": "Zr0.75Lu0.25Ge2", "space_group": "Cmcm", "property": "random alloy", "of": {"alloy": "Zr1-xLuxGe2", "x": 0.25}, "method": {"name": "r²SCAN on a special quasirandom cell of 60 atoms, at 0 K and without the entropy of mixing", "program": "The DFT code, and icet 4.0 for the arrangement", "known_error": "We have no test on such alloys, and in our tests on eight alloys of two metals, the mixing energy missed the measured or fitted one by 17 meV per atom on average, and by 48 in Cu–Au."}, "notes": ["Neither end member was found to have moments, and the cell was calculated without spin.", "The distances are means over each shared site's 10 nearest atoms.", "The formation energy is relative to hcp Lu (ferromagnetic in r²SCAN, unlike the real metal; the moments lower that metal by about 25 meV per Lu atom), ω-Zr (lower in r²SCAN than its usual form) and diamond Ge."], "structure": {"cell": {"a": 3.839, "b": 15.359, "c": 3.78}, "sites": [[{"Zr": 0.75, "Lu": 0.25}, "4c", 0, 0.1065, 0.25], ["Ge", "4c", 0, 0.444, 0.25], ["Ge", "4c", 0, 0.7494, 0.25]], "relaxed_in": "r²SCAN", "starting_structure": "one between the relaxed ZrGe2 and LuGe2, both begun in the structure of ZrGe2, which is a measured one from the Crystallography Open Database"}, "values": {"mixing_energy_meV_per_atom": -7.9, "interaction_parameter_eV_per_shared_site": -0.126, "formation_energy_eV_per_atom": -0.624, "density_g_per_cm3": 7.67, "volume_Å3_per_atom": 18.57, "volume_above_vegards_law_percent": -0.5, "mean_nearest_neighbour_distances_Å": {"Zr–Ge": 2.91, "Lu–Ge": 2.93}}, "ground_state": {"method": "r²SCAN", "program": "dft", "energy_above_hull_meV_per_atom": 0}, "notes_on_the_results": {"notes": ["Among measured and predicted phases the hull is of ZrGe2 (Cmcm) and LuZrGe4 (Amm2), and lies 5 meV per atom below the end members in this structure, from which the mixing energy is taken. The alloy lies below that hull.", "The mixing energy takes the end members on the cell's own k-points, and would be −7.9 meV per atom with them on their usual meshes. In our tests on small cells of metals, the k-points left errors of up to 4 meV per atom in the mixing energy.", "The structure is the supercell's average, in ZrGe2's symmetry, and the atoms lie up to 0.06 Å from its sites. A learned potential took the relaxation's first steps, and DFT finished it."]}, "run_times": {"this_property": ["r²SCAN single point, 5 runs (6 atoms): from 6 s (270 k-points, light settings) to 12 s (800 k-points) on 4 vCPUs (AMD EPYC), summing to 43 s.", "r²SCAN relaxation (6 atoms, 360 k-points, 6 steps): 14 s on 4 vCPUs (AMD EPYC).", "r²SCAN single point with band energies, 2 runs (6 atoms, 432 k-points): 8 s (bands at 302 k-points) and 11 s (bands at 1,074 k-points) on 16 vCPUs (AMD EPYC).", "r²SCAN single point with band energies, 2 runs (6 atoms, 432 k-points): 6 s (bands at 24 k-points) and 6 s (bands at 18 k-points) on 4 vCPUs (AMD EPYC).", "The learned potential PET-MAD, first guess at the structure, which DFT may not use (6 atoms): 8 s on 4 vCPUs (AMD EPYC).", "r²SCAN single point, 6 runs (6 atoms): from 8 s (270 k-points, spin-polarised, light settings) to 32 s (800 k-points) on 4 vCPUs (Intel Xeon), summing to 97 s.", "r²SCAN single point (60 atoms, 80 k-points): 3.4 min on 16 vCPUs (Intel Xeon).", "r²SCAN relaxation (6 atoms, 320 k-points, 6 steps): 22 s on 4 vCPUs (Intel Xeon).", "r²SCAN relaxation, 2 runs: 13 s (6 atoms, 800 k-points, 5 steps) and 2.8 min (60 atoms, 36 k-points, 6 steps) on 16 vCPUs (Intel Xeon).", "r²SCAN single point with band energies (6 atoms, 384 k-points, bands at 302 k-points): 7 s on 16 vCPUs (Intel Xeon).", "The learned potential PET-MAD, relaxations of the shaken end members, with the choice of their supercell (60 atoms): 29 s on 4 vCPUs (AMD EPYC).", "icet and the learned potential PET-MAD, search for a special quasirandom structure, and its relaxation to start DFT from (60 atoms): 23 s on 4 vCPUs (AMD EPYC).", "Together these used 2.1 vCPU-hours.", "Its runs, timed or not, include those on its pure end members."]}}